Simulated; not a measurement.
{"formula": "AgAlS2", "space_group": "I-42d", "property": "relaxed structure and ground state", "method": {"name": "r²SCAN+D3", "program": "dft", "in_general": "The crystal is relaxed with density functional theory in a plane-wave PAW code, using r²SCAN+D3, with spin. That is r²SCAN, a meta-GGA functional, with the D3(BJ) correction for dispersion forces. DFT starts from a learned potential's guess (PET-MAD or PET-OMat) where that lies near the starting structure, and from the starting structure too where the guess goes far. A few collinear magnetic orders are tried wherever a moment survives, and the relaxation keeps the starting symmetry unless such an order lowers it. All this is at 0 K, for perfectly ordered crystals, without zero-point energy, spin–orbit coupling or a Hubbard U. D3 adds an attraction between pairs of atoms, whose strength goes by their elements and their numbers of neighbours. It is used with Becke–Johnson damping and without its three-body term. D4 has one, but its pair terms differ too, since they depend on charges and have other fitted numbers. In the binding between layers, chains or molecules, that difference outweighed the triples in about half of 38 crystals that we compared. For some elements the pairs' strength can change abruptly with the number of neighbours, which put steps of up to 75 meV per atom in the energies of their measured crystals as we scaled the cells. Such steps turned up with Cr, Mn, Fe, Co, Ni, Ge, Mo, Tc, Ru, Pd, In, Sn, W, Re, Tl and Pb, though seldom with some of them."}, "values": {"volume_Å3_per_atom": 20.89, "density_g_per_cm3": 3.95, "formation_energy_eV_per_atom": -0.901, "band_gap_eV": 2.57, "least_direct_gap_eV": 2.57, "magnetic_order": "none"}, "structure": {"cell": {"a": 5.702, "c": 10.277}, "sites": [["Ag", "4a", 0, 0, 0], ["Al", "4b", 0, 0, 0.5], ["S", "8d", 0.2942, 0.25, 0.125]], "relaxed_in": "r²SCAN+D3", "starting_structure": "a measured one from the Crystallography Open Database", "before_relaxation": {"space_group": "I-42d", "cell": {"a": 5.695, "c": 10.26}, "sites": [["Ag", "4a", 0, 0, 0], ["Al", "4b", 0, 0, 0.5], ["S", "8d", 0.3, 0.25, 0.125]]}}, "measured": ["Measured at an unlisted temperature: a = 5.695 Å and c = 10.260 Å (Hahn et al., Zeitschrift für anorganische und allgemeine Chemie, 1953; COD 1509153). The relaxed volume is 0.4% larger. In the measured cell, the relaxed fractional coordinates put every atom within 0.04 Å of its measured place."], "notes_on_the_results": {"notes": ["Relaxed AgAlS₂: space group I-42d, 8 atoms in the primitive cell, 20.89 Å³ per atom, 3.95 g/cm³", "Neighbours: Ag has 4 S at 2.55 Å [AgS₄ tetrahedron, angles 105 to 119°]. Al has 4 S at 2.25 Å [AlS₄ tetrahedron]. S has 2 Al at 2.25 Å (117° apart) and 2 Ag at 2.55 Å. The shortest Ag–Ag distance is 3.84 Å, Ag–Al 3.84 Å and Al–Al 3.84 Å.", "Formation energy: −0.901 eV per atom, from fcc Ag (space group Fm-3m), fcc Al (space group Fm-3m) and orthorhombic S₈ (space group Fddd).", "Magnetism: no moments survive from a start with parallel spins.", "Band gap (r²SCAN+D3): 2.57 eV, direct, at Γ. The valence bands are as high at a point near k = (0.57, 0, 0), to within 0.01 eV. Here k is in the reciprocal axes of the conventional cell."]}, "run_times": {"this_calculation": ["r²SCAN+D3 single point, 2 runs (8 atoms): 8 s (75 k-points, spin-polarised) and 10 s (245 k-points) on 4 vCPUs (Intel Xeon).", "r²SCAN+D3 relaxation (8 atoms, 75 k-points, 5 steps): 9 s on 4 vCPUs (Intel Xeon).", "r²SCAN+D3 single point with band energies, 2 runs (8 atoms, 75 k-points): 8 s (bands at 25 k-points) and 9 s (bands at 51 k-points) on 4 vCPUs (Intel Xeon).", "s-dftd3, D3 dispersion energies at several volumes (8 atoms): 1 s on 4 vCPUs (AMD EPYC).", "Together these used 3.0 vCPU-minutes."]}}